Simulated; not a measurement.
{"formula": "K2Ca(SeO3)2", "space_group": "R-3m", "property": "refractive index and optical absorption", "method": {"name": "r²SCAN by independent particles, moved to HSE06's gap, without excitons, local fields, phonons or spin–orbit coupling", "program": "dft", "known_error": "In our tests on 54 crystals with direct gaps over 1.2 eV, it missed the refractive index measured below the gap by 3% on average, while Abbe numbers were about a quarter too high, and absorption near the edge was often only half the measured."}, "notes": ["Local fields, which are strong in a molecule or a molecular ion, would lower the index most along its bonds, and can halve the birefringence.", "Coordinates of k are in the reciprocal axes of the conventional cell.", "The remaining notes are on the crystal's structure and ground state.", "The gap in r²SCAN is typically 20 to 30% too narrow, by our tests."], "values": {"refractive_index_at_long_wavelengths": 1.72, "electronic_permittivity": 2.96, "refractive_index_at_589_nm": 1.75, "refractive_index_at_589_nm_by_polarisation": {"across c": 1.8, "along c": 1.64}, "birefringence_at_long_wavelengths": 0.145, "birefringence_at_589_nm": 0.156, "abbe_number": 42, "onset_of_direct_absorption_at_1_per_μm_eV": 5.86, "onset_above_band_gap_eV": 0.05, "onset_of_direct_absorption_at_10_per_μm_eV": 5.89, "direct_absorption_at_589_nm_per_μm": 0, "efficiency_of_an_ideal_solar_cell_0.5_μm_thick_by_direct_absorption_percent": 0.0}, "structure": {"cell": {"a": 5.77, "c": 18.984}, "sites": [["K", "6c", 0, 0, 0.1962], ["Ca", "3a", 0, 0, 0], ["Se", "6c", 0, 0, 0.3775], ["O", "18h", 0.1547, 0.8453, 0.5859]], "relaxed_in": "r²SCAN", "starting_structure": "a calculated one, made by putting other elements into a structure from the Materials Project or the Crystallography Open Database and relaxing it with the learned potential PET-OMat"}, "ground_state": {"method": "r²SCAN", "program": "dft", "energy_above_hull_meV_per_atom": 0, "magnetic_order": "none"}, "notes_on_the_results": {"notes": ["Every transition is moved up by 0.95 eV, which makes the least direct gap 5.86 eV, as in HSE06. The band gap in HSE06 is 5.81 eV, and without phonons nothing is absorbed between the two.", "The transition across r²SCAN's least direct gap, at a point near k = (0.34, 0.34, 0), is weak: its Kane energy 2|p|²/m is 0.56 eV, as a mean over polarisations (0.84 across c and 0.01 along c). The first transition at that point whose mean Kane energy is 1 eV or more lies 2.31 eV higher. But absorption is strong just above that gap, so the transition across the least direct gap doesn't describe the edge.", "Some polarisation reaches 1 per μm at 5.86 eV, and at 6.28 eV all of them do, a spread of 0.42 eV. By axis, it is first reached at 5.86 eV across c and 6.28 eV along c.", "Up to 13 eV, the mean ε₂, smoothed by 0.1 eV, has 5 peaks, of which the lowest in energy and the most prominent are 1.5 at 6.3 eV, 3.1 at 6.9 eV, 3.6 at 8.3 eV and 4.2 at 11.0 eV.", "The onsets share the error of HSE06's gap. In our tests on crystals other than halides to which it gave 4 to 6 eV, HSE06 missed 14 measured band gaps by 0.4 eV on average, nearly always too narrow, and 28 edges of absorption by as much, either way."]}, "run_times": {"this_property": ["HSE06 single point with band energies (11 atoms, 36 k-points, bands at 4 k-points): 21 s on 16 vCPUs (Intel Xeon).", "r²SCAN single point with independent-particle optics (11 atoms, 108 k-points, 91 bands, k·p interpolation between the k-points): 30 s on 4 vCPUs (Intel Xeon).", "r²SCAN single point with independent-particle optics (11 atoms, 108 k-points, 1 k-point for the optics, 29 empty bands): 9 s on 4 vCPUs (Intel Xeon).", "Together these used 8.2 vCPU-minutes."]}}